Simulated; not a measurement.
{"formula": "YSc2Zn9", "space_group": "R-3m", "property": "relaxed structure and formation energy", "method": {"name": "r²SCAN", "program": "dft", "known_error": "On alloys and other crystals with few anions or none in our tests, it missed measured formation enthalpies by 0.05 eV per atom and volumes by 1.5% on average. Its competing phases and elements may have used one too. Put on one zero, their energies agreed within 0.13 meV per atom in nine of ten, but about one magnetic run in fifty ended in another state."}, "notes": ["A learned potential took the relaxation's first steps, and DFT finished it. No distortion of lower symmetry was looked for, except any that an order of spins or orbitals brings, so the crystal may be unstable against one.", "The hull is built from a list of measured and predicted phases of these elements, in the same method. Most of those were relaxed by a learned potential and then loosely by DFT, which in a few left the potential's cell as it was.", "In our tests the cohesive energies of 22 transition metals missed by 0.4 eV per atom on average, and a compound carries its elements' errors in proportion.", "The states at the Fermi level are averaged over about 0.1 eV.", "A label such as Zn1 counts that element's sites, in the structure's order.", "The formation energy is relative to hcp Y (ferromagnetic in r²SCAN, unlike the real metal; the moments lower that metal by about 40 meV per Y atom), hcp Sc (ferromagnetic in r²SCAN, unlike the real metal; the moments lower that metal by about 40 meV per Sc atom) and hcp Zn.", "Our list of phases has no other structure of this formula, so none was compared."], "structure": {"cell": {"a": 5.245, "c": 24.995}, "sites": [["Y", "3a", 0, 0, 0], ["Sc", "6c", 0, 0, 0.1431], ["Zn", "3b", 0, 0, 0.5], ["Zn", "6c", 0, 0, 0.3348], ["Zn", "18h", 0.1632, 0.8368, 0.2486]], "relaxed_in": "r²SCAN", "before_relaxation": {"source": "a calculated one from the Alexandria database", "space_group": "R-3m", "cell": {"a": 5.312, "c": 25.19}, "sites": [["Y", "3a", 0, 0, 0], ["Sc", "6c", 0, 0, 0.1423], ["Zn", "3b", 0, 0, 0.5], ["Zn", "6c", 0, 0, 0.3349], ["Zn", "18h", 0.1629, 0.8371, 0.2482]]}}, "values": {"formation_energy_eV_per_atom": -0.377, "energy_above_hull_meV_per_atom": 0, "cohesive_energy_eV_per_atom": 2.5, "band_gap_eV": 0.0, "states_at_fermi_level_per_eV_per_atom": 0.56, "unenhanced_sommerfeld_coefficient_mJ_per_K2_per_mol_of_atoms": 1.32, "density_g_per_cm3": 6.42, "volume_Å3_per_atom": 16.54, "magnetic_order": "none", "dimensions_of_bonding": 3, "is_polar": false, "nearest_neighbours_Å": {"Zn–Zn": 2.57, "Sc–Zn": 3.0, "Y–Zn": 3.03}, "neighbours": {"Y": "18 Zn (6 at 3.03 and 12 at 3.37 Å) and 2 Sc at 3.58 Å", "Sc": "12 Zn (6 at 3.00, 3 at 3.03 and 3 at 3.08 Å), 3 Sc at 3.25 Å and 1 Y at 3.58 Å", "Zn1": "6 Zn at 2.57 Å and 6 Sc at 3.08 Å [icosahedron]", "Zn2": "9 Zn (3 at 2.59, 3 at 2.62 and 3 at 3.03 Å) and 3 Y at 3.03 Å", "Zn3": "7 Zn at 2.57 to 2.68 Å, 3 Sc (2 at 3.00 and 1 at 3.03 Å) and 2 Y at 3.37 Å [icosahedron]"}, "lowest_mixture_of_other_formulas": [{"formula": "ScZn2", "space_group": "P6/mmm", "share_of_atoms": 0.5, "formation_energy_eV_per_atom": -0.407, "structure_is_by_analogy": true}, {"formula": "YZn5", "space_group": "P6/mmm", "share_of_atoms": 0.5, "formation_energy_eV_per_atom": -0.345, "structure_is_from": "the Materials Project"}], "energy_above_that_mixture_meV_per_atom": -1}, "notes_on_the_results": {"notes": ["The relaxed crystal is itself among the listed phases, one from Alexandria.", "Weak moments appear on a coarse mesh of k-points, but not on the finest."]}, "run_times": {"relaxation_and_ground_state": ["The learned potential PET-MAD, first guess at the structure, which DFT may not use (12 atoms): 15 s on 4 vCPUs (AMD EPYC).", "r²SCAN single point, 8 runs (12 atoms): from 10 s (196 k-points, light settings) to 97 s (196 k-points, spin-polarised, light settings) on 4 vCPUs, summing to 4.2 min.", "r²SCAN single point, 20 runs (spin-polarised): from 14 s (24 atoms, 98 k-points, light settings) to 67 s (24 atoms, 256 k-points) on 16 vCPUs (AMD EPYC), summing to 11 min.", "r²SCAN relaxation, 4 runs: from 12 s (12 atoms, 512 k-points, 4 steps) to 24 s (24 atoms, 256 k-points, 4 steps) on 16 vCPUs (AMD EPYC), summing to 68 s.", "r²SCAN single point with band energies (12 atoms, 256 k-points, bands at 150 k-points): 11 s on 16 vCPUs (AMD EPYC).", "Together these used 3.6 vCPU-hours."]}}